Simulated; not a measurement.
{"formula": "Rb2Au2TeSe", "space_group": "Amm2", "property": "band gap", "method": {"name": "HSE06, without phonons or spin–orbit coupling, but for the values that name the coupling", "program": "dft", "known_error": "In our tests on 150 semiconductors to which it gave 1 to 4 eV, HSE06 missed the measured gap by 0.3 eV on average, and was up to about 1 eV too narrow in ionic ones."}, "notes": ["HSE06's band edges were sought on its k-mesh, at points where the ground state's bands lie at or near their edges, and where its own levels pointed to a narrower gap. So a place that symmetry doesn't fix is usually taken from those bands, and is only rough.", "The change that spin–orbit coupling makes to the gap is from HSE06 made self-consistent with it.", "In our tests on 16 gaps under 4 eV, HSE06 with the coupling was 0.2 eV narrower than measured on average, and it can be 1 eV narrower in an ionic crystal.", "Coordinates of k are in the reciprocal axes of the conventional cell."], "structure": {"cell": {"a": 6.949, "b": 6.947, "c": 8.465}, "sites": [["Rb", "2a", 0, 0, 0], ["Rb", "2b", 0.5, 0, 0.2763], ["Au", "4c", 0.2643, 0, 0.6484], ["Te", "2a", 0, 0, 0.4333], ["Se", "2b", 0.5, 0, 0.8622]], "relaxed_in": "r²SCAN+rVV10", "starting_structure": "a calculated one from the Open Quantum Materials Database"}, "values": {"band_gap_eV": 2.52, "gap_type": "indirect", "valence_top_at": "zone-boundary point k = (0, 0, 1)", "conduction_bottom_at": "near k = (0, 0, 0.1)", "least_direct_gap_eV": 2.84, "least_direct_gap_at": "near k = (0, 0, 0.13)", "band_gap_with_spin_orbit_eV": 2.41, "least_direct_gap_with_spin_orbit_eV": 2.73}, "ground_state": {"method": "r²SCAN+rVV10", "program": "dft", "energy_above_hull_meV_per_atom": 22, "band_gap_eV": 2.01, "band_gap_with_spin_orbit_eV": 1.89, "magnetic_order": "none"}, "run_times": {"this_property": ["HSE06 single point with band energies, 2 runs (6 atoms): 16 s (3×3×3 k-mesh, bands at 4 k-points) and 27 s (64 k-points, bands at 3 k-points) on 16 vCPUs (Intel Xeon).", "HSE06+SOC single point with band energies (6 atoms, 3×3×3 k-mesh, bands at 4 k-points): 2.2 min on 16 vCPUs (Intel Xeon).", "Together these used 47 vCPU-minutes."]}}